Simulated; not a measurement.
{"material": "amorphous Zr₇₂Si₂₈ oxide", "family": "amorphous high-κ oxides", "design": {"base": "Zr", "second": "Si", "second_percent": 28, "third": null, "third_percent": 0, "fourth": null, "fourth_percent": 0, "nitrogen": 0}, "nominal_atomic_percent": {"O": 66.67, "Si": 9.33, "Zr": 24.0}, "method": "One cell of this glass, which learned potentials quenched from the melt and DFT then relaxed. One cell's values scatter about the glass's. Springs kept the hot anions from pairing. So fast a quench leaves more disorder than a real glass has, and the composition may really crystallise or unmix. VASP then calculated the cells in r²SCAN+rVV10 at one k-point, without spin. A cell counts as relaxed if no force is over 0.15 eV/Å. A learned potential proposes how the ions follow a strain or a field, and directions in which it slides are pinned. That can leave one cell's modulus a fifth too high. The moduli are Voigt's averages, an upper bound. Neighbours are counted within 1.32 times the cation's usual distance to its three nearest anions, and their means are over the cations. The mean bond length averages each kind of bond's median. The formation energy is from the elements' crystals and molecules, whose runs had their own cutoff and k-meshes, with no correction. The electrons' responses are plain r²SCAN's. The spectrum is of independent electrons on a finer mesh, with the empty bands raised by HSE06's shift. Tauc's line is fitted where α is 30,000 to 200,000 per cm, and no gap is given where it ends well below the cells' lowest transitions. The index is at 633 nm, from ε∞ in a finite field, with that spectrum's dispersion.", "check_against_measurements": {"summary": "Against measurements on dense films and bulk glasses of oxides and oxynitrides, this method's mean error, and its root-mean-square error in a change, were: density 1% low and 5% (45 cases); Young's modulus 18% low and 21% (29 cases); index 1% high and 3% (34 cases); dielectric constant κ 3% low and 37% (76 cases); Tauc gap 13% low and 23% (31 cases, and 1 with no value). Over amorphous materials of all sorts, they were 1% high and 2% for 50 bond lengths, and 1% high and 13% for 53 coordination numbers. No formation energy or thermal conductivity was compared.", "properties": {"density": {"bar": "met", "least_change_taken_as_resolved": "12%"}, "Young's modulus": {"bar": "missed, with an error in a change of 21% (23% among films), against a bar of 11% and 64% for predicting no change", "least_change_taken_as_resolved": "26%"}, "refractive index": {"bar": "missed, with an error in a change of 4.1% among films, against a bar of 3.5% and 19% for predicting no change", "least_change_taken_as_resolved": "7%"}, "dielectric constant κ": {"bar": "missed, with an error in a change of 37% (45% among films), against a bar of 15% and 90% for predicting no change", "least_change_taken_as_resolved": "57%"}, "Tauc gap": {"bar": "missed, with an error in a change of 23%, against a bar of 9% and 39% for predicting no change", "least_change_taken_as_resolved": "26%"}, "mean bond length": {"bar": "missed, with an error in a change of 2.7% among films, against a bar of 2% and 22% for predicting no change", "least_change_taken_as_resolved": "4%"}, "mean coordination number": {"bar": "missed, with an error in a change of 13% (15% among films), against a bar of 10% and 69% for predicting no change", "least_change_taken_as_resolved": "17%"}}}, "known_limit": "In the comparison with measurements, five of nine films with much La or Zr had a calculated κ of 1.6 to 1.8 times the measured one, though two of LaLuO₃ had a third too little. So a rise in κ that comes from adding either may not be real.", "atoms_in_the_cell": {"O": 66, "Si": 9, "Zr": 24}, "density_g_per_cm3": 4.668, "youngs_modulus_gpa": 135.549, "mean_coordination": 5.848, "mean_bond_length_angstrom": 2.047, "formation_energy_ev_per_atom": -3.459, "static_dielectric_constant": 17.438, "refractive_index": 2.012, "tauc_gap_ev": 5.326, "bulk_modulus_gpa": 110.104, "shear_modulus_gpa": 52.343, "electronic_dielectric_constant": 3.927, "hse06_gap_between_levels_at_gamma_ev": 4.984, "failures": [], "structure_from_the_learned_potential": {"cubic_cell_side_angstrom": 10.768, "positions_angstrom": {"O": [[1.956, 1.913, 6.643], [9.76, 9.604, 4.067], [2.669, 10.441, 7.648], [0.607, 4.062, 5.946], [7.492, 9.677, 10.16], [1.097, 7.007, 9.41], [9.149, 1.108, 2.84], [0.538, 9.519, 9.873], [6.754, 3.794, 10.123], [9.683, 3.896, 8.221], [6.811, 5.134, 4.909], [6.4, 10.034, 5.481], [7.763, 2.818, 7.119], [5.362, 7.721, 1.958], [3.201, 7.94, 7.37], [3.98, 3.252, 7.119], [3.506, 3.914, 10.758], [0.527, 0.911, 4.553], [3.417, 5.29, 5.92], [5.068, 7.704, 5.681], [9.711, 9.266, 1.287], [3.443, 8.44, 3.59], [6.689, 2.418, 4.722], [6.619, 1.254, 0.555], [7.672, 0.3, 8.032], [1.111, 0.088, 1.267], [8.639, 5.59, 9.858], [6.473, 8.203, 7.915], [3.94, 10.031, 5.39], [5.855, 5.253, 7.383], [3.314, 1.437, 1.494], [9.537, 0.738, 10.471], [9.216, 3.199, 0.321], [8.952, 0.97, 5.523], [3.22, 1.754, 4.297], [9.6, 6.901, 4.274], [0.337, 6.987, 6.99], [4.135, 5.884, 3.406], [1.525, 8.925, 5.585], [6.417, 7.252, 10.225], [1.859, 1.565, 9.893], [4.924, 2.945, 2.571], [4.672, 1.881, 9.704], [5.776, 5.346, 1.054], [8.049, 6.555, 1.825], [6.941, 7.6, 4.044], [8.39, 8.409, 6.233], [7.318, 9.653, 2.498], [4.995, 0.239, 3.036], [9.071, 3.781, 4.811], [3.529, 5.473, 8.511], [1.818, 5.35, 1.416], [7.362, 4.091, 2.731], [1.557, 6.508, 4.085], [10.273, 1.412, 8.098], [0.724, 4.481, 9.645], [1.399, 8.255, 1.412], [0.983, 2.727, 1.144], [4.828, 9.781, 9.243], [8.935, 8.055, 9.012], [10.27, 4.697, 2.351], [10.624, 9.645, 7.339], [8.437, 5.896, 7.246], [1.537, 3.834, 3.539], [3.736, 6.895, 0.263], [5.168, 0.789, 7.404]], "Si": [[7.498, 3.742, 4.328], [9.789, 0.472, 4.176], [4.284, 4.861, 7.272], [5.337, 6.884, 0.569], [0.988, 4.103, 2.024], [7.341, 8.235, 9.326], [1.893, 1.393, 0.762], [4.151, 1.586, 2.94], [0.506, 9.418, 0.753]], "Zr": [[10.217, 8.341, 5.694], [2.495, 3.428, 5.38], [2.806, 7.067, 2.266], [7.526, 4.406, 8.329], [5.156, 3.123, 0.54], [9.821, 2.66, 6.566], [6.903, 1.039, 6.174], [3.316, 1.536, 8.256], [1.427, 8.587, 8.137], [7.04, 7.003, 6.165], [5.433, 9.251, 3.845], [8.226, 0.282, 1.273], [9.409, 10.288, 8.856], [6.122, 0.431, 9.444], [8.113, 4.728, 0.833], [3.017, 7.378, 5.324], [10.528, 2.62, 9.787], [6.069, 5.922, 3.109], [10.199, 6.0, 8.625], [2.43, 5.463, 10.112], [10.679, 5.207, 4.313], [8.637, 8.165, 2.795], [4.756, 9.345, 7.205], [2.167, 0.104, 5.56]]}}, "structure_relaxed_by_dft": {"cubic_cell_side_angstrom": 10.756, "positions_angstrom": {"O": [[1.95, 1.906, 6.653], [9.788, 9.607, 4.036], [2.673, 10.422, 7.643], [0.593, 4.062, 5.951], [7.493, 9.65, 10.134], [1.094, 7.005, 9.394], [9.168, 1.15, 2.828], [0.539, 9.509, 9.847], [6.745, 3.781, 10.115], [9.677, 3.875, 8.207], [6.789, 5.128, 4.898], [6.391, 10.0, 5.488], [7.754, 2.792, 7.115], [5.469, 7.742, 1.951], [3.217, 7.924, 7.328], [3.94, 3.27, 7.185], [3.513, 3.904, 10.678], [0.526, 0.955, 4.579], [3.425, 5.279, 5.916], [5.085, 7.694, 5.652], [9.668, 9.274, 1.266], [3.433, 8.446, 3.543], [6.654, 2.406, 4.72], [6.609, 1.256, 0.559], [7.663, 0.287, 8.017], [1.111, 0.061, 1.279], [8.626, 5.562, 9.837], [6.491, 8.184, 7.883], [3.939, 10.012, 5.369], [5.856, 5.239, 7.376], [3.297, 1.443, 1.521], [9.542, 0.722, 10.445], [9.194, 3.163, 0.329], [8.93, 0.962, 5.503], [3.216, 1.771, 4.311], [9.571, 6.888, 4.278], [0.357, 6.975, 6.967], [4.118, 5.942, 3.445], [1.548, 8.909, 5.569], [6.392, 7.228, 10.185], [1.845, 1.548, 9.896], [4.892, 2.995, 2.571], [4.646, 1.824, 9.735], [5.761, 5.356, 1.066], [8.088, 6.555, 1.805], [6.957, 7.596, 4.038], [8.42, 8.426, 6.223], [7.326, 9.693, 2.522], [5.006, 0.277, 3.046], [9.042, 3.765, 4.806], [3.528, 5.551, 8.501], [1.821, 5.296, 1.422], [7.338, 4.08, 2.718], [1.526, 6.514, 4.063], [10.266, 1.393, 8.085], [0.728, 4.47, 9.636], [1.316, 8.208, 1.39], [0.96, 2.701, 1.156], [4.832, 9.736, 9.23], [8.944, 8.021, 8.997], [10.237, 4.69, 2.341], [10.643, 9.641, 7.306], [8.449, 5.877, 7.222], [1.499, 3.819, 3.563], [3.715, 6.902, 0.325], [5.155, 0.791, 7.412]], "Si": [[7.466, 3.731, 4.318], [9.789, 0.489, 4.163], [4.279, 4.876, 7.288], [5.33, 6.897, 0.576], [0.968, 4.071, 2.041], [7.341, 8.206, 9.306], [1.883, 1.374, 0.775], [4.151, 1.619, 2.956], [0.468, 9.408, 0.731]], "Zr": [[10.248, 8.338, 5.665], [2.478, 3.428, 5.405], [2.696, 7.057, 2.287], [7.521, 4.386, 8.318], [5.157, 3.117, 0.53], [9.823, 2.635, 6.553], [6.885, 1.024, 6.174], [3.299, 1.532, 8.281], [1.448, 8.572, 8.111], [7.074, 7.015, 6.141], [5.434, 9.256, 3.819], [8.229, 0.315, 1.275], [9.412, 10.273, 8.82], [6.114, 0.409, 9.437], [8.128, 4.724, 0.849], [3.062, 7.354, 5.291], [10.511, 2.61, 9.781], [6.043, 5.926, 3.106], [10.185, 6.001, 8.611], [2.423, 5.469, 10.103], [10.621, 5.185, 4.319], [8.613, 8.167, 2.789], [4.764, 9.32, 7.181], [2.169, 0.104, 5.56]]}}, "run_times": ["melt and quench on the learned potential PET-MAD-S 1.6, 6 runs (99 to 102 atoms): 7,022 to 9,393 s each on 4 vCPUs (AMD EPYC).", "r²SCAN+rVV10 relaxation in VASP, 6 runs (99 to 102 atoms): 268 to 1,523 s each on 16 vCPUs (AMD EPYC, Intel Xeon).", "r²SCAN response to a field in VASP, 4 runs (99 to 102 atoms): 900 to 1,843 s each on 16 vCPUs (AMD EPYC, Intel Xeon).", "r²SCAN+rVV10 force constants in VASP, 4 runs (99 to 102 atoms): 480 to 949 s each on 16 vCPUs (AMD EPYC, Intel Xeon).", "r²SCAN+rVV10 elastic constants in VASP, 5 runs (99 to 102 atoms): 573 to 1,002 s each on 16 vCPUs (AMD EPYC, Intel Xeon).", "HSE06 levels in VASP, 4 runs (99 to 102 atoms): 147 to 242 s each on 16 vCPUs (Intel Xeon).", "r²SCAN optical spectrum in VASP, 4 runs (99 to 102 atoms): 529 to 1,026 s each on 16 vCPUs (AMD EPYC, Intel Xeon).", "r²SCAN+rVV10 elastic constants in VASP, with no result: 1,615 s on 16 vCPUs (AMD EPYC).", "r²SCAN response to a field in VASP (again, by damped steps, as the Born charges had missed their sum rule) (99 atoms): 1,563 s on 16 vCPUs (Intel Xeon)."]}